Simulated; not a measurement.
{"formula": "Rb4MnSbCl12", "space_group": "P4/mmm", "property": "relaxed structure and formation energy", "method": {"name": "r²SCAN+U+rVV10 (U = 1.7 eV on Mn)", "program": "dft", "known_error": "On oxides and halides with a U in our tests, it missed measured formation enthalpies by 0.03 eV per atom and volumes by 2% on average. Its competing phases and elements may have used any of our builds. Put on one zero, their energies agreed within 0.13 meV per atom in nine of ten, but about one magnetic run in fifty ended in another state."}, "notes": ["A learned potential took the relaxation's first steps, and DFT finished it. No distortion of lower symmetry was looked for, except any that an order of spins or orbitals brings, so the crystal may be unstable against one.", "The values with spin–orbit coupling rest on a further run, with no atom moved and the spins started along c. All the others leave it out.", "The hull is built from a list of measured and predicted phases of these elements, in the same method. Most of those were relaxed by a learned potential and then loosely by DFT, which in a few left the potential's cell as it was.", "The energies of the metals with a U, and of O₂, F₂ and Cl₂, each have a shift that is fitted to measured formation enthalpies.", "A label such as Cl1 counts that element's sites, in the structure's order.", "The formation energy is relative to bcc Rb, Mn's fitted energy, rhombohedral Sb and Cl₂'s fitted energy.", "Our list of phases has no other structure of this formula, so none was compared.", "In our tests on five chlorides and bromides, the gap in r²SCAN with a U was up to 1.5 eV too narrow.", "r²SCAN+U+rVV10 can choose the wrong magnetic order, or give one to a crystal that really has none."], "caution": "Some of these results are doubtful; see the notes after them.", "structure": {"cell": {"a": 7.124, "c": 9.708}, "sites": [["Rb", "4i", 0, 0.5, 0.2206], ["Mn", "1a", 0, 0, 0], ["Sb", "1d", 0.5, 0.5, 0.5], ["Cl", "2g", 0, 0, 0.2369], ["Cl", "2h", 0.5, 0.5, 0.2553], ["Cl", "4j", 0.2433, 0.2433, 0], ["Cl", "4k", 0.2613, 0.2613, 0.5]], "relaxed_in": "r²SCAN+U+rVV10 (U = 1.7 eV on Mn)", "before_relaxation": {"source": "a guess, made by putting other elements into another crystal's structure, and relaxing or resizing it with learned potentials", "space_group": "P4/mmm", "cell": {"a": 7.09, "c": 10.092}, "sites": [["Rb", "4i", 0, 0.5, 0.2387], ["Mn", "1a", 0, 0, 0], ["Sb", "1d", 0.5, 0.5, 0.5], ["Cl", "2g", 0, 0, 0.2264], ["Cl", "2h", 0.5, 0.5, 0.2514], ["Cl", "4j", 0.2291, 0.2291, 0], ["Cl", "4k", 0.2514, 0.2514, 0.5]]}}, "values": {"formation_energy_eV_per_atom": -1.638, "energy_above_hull_meV_per_atom": 0, "band_gap_eV": 0.19, "density_g_per_cm3": 3.18, "volume_Å3_per_atom": 27.37, "magnetic_order": "antiferromagnetic", "kind_of_order_is_decided_in_this_method": true, "net_moment_μB_per_formula_unit": 0.0, "formation_energy_with_spin_orbit_eV_per_atom": -1.636, "band_gap_with_spin_orbit_eV": 0.19, "dimensions_of_bonding": 3, "is_polar": false, "nearest_neighbours_Å": {"Mn–Cl": 2.3, "Sb–Cl": 2.38, "Rb–Cl": 3.31}, "neighbours": {"Rb": "12 Cl at 3.31 to 3.70 Å [RbCl₁₂ cuboctahedron]", "Mn": "6 Cl (2 at 2.30 and 4 at 2.45 Å) [MnCl₆ octahedron]", "Sb": "6 Cl (2 at 2.38 and 4 at 2.40 Å) [SbCl₆ octahedron]", "Cl1 and Cl3": "1 Mn at 2.30 to 2.45 Å and 4 Rb at 3.31 to 3.57 Å", "Cl2 and Cl4": "1 Sb at 2.38 to 2.40 Å and 4 Rb at 3.58 to 3.70 Å"}, "lowest_mixture_of_other_formulas": [{"formula": "RbSbCl6", "space_group": "C2/c", "share_of_atoms": 0.444, "formation_energy_eV_per_atom": -1.281, "structure_is_from": "the Materials Project"}, {"formula": "Rb2MnCl6", "space_group": "Fm-3m", "share_of_atoms": 0.25, "formation_energy_eV_per_atom": -1.671, "structure_is_from": "the Materials Project"}, {"formula": "Rb2MnCl4", "space_group": "I4/mmm", "share_of_atoms": 0.194, "formation_energy_eV_per_atom": -2.027, "structure_is_from": "the Materials Project"}, {"formula": "RbCl", "space_group": "Pm-3m", "share_of_atoms": 0.111, "formation_energy_eV_per_atom": -2.226, "structure_is_from": "the Materials Project"}], "energy_above_that_mixture_meV_per_atom": -9}, "notes_on_the_results": {"notes": ["The RbCl in the mixture lies 5 meV per atom below its usual form, which is in space group Fm-3m (COD 9009736).", "Occupations of the d shells' natural orbitals, out of 1 for each spin, with U = 1.7 eV on Mn: Mn, majority 1.00 × 3, 0.99, 0.60 and minority 0.23, 0.17, 0.06 × 2, 0.05.", "The electrons with a U may settle in several states, and this is the lowest that a search found in this cell.", "Whether the band gap is direct is left open, since the calculated cell, of 36 atoms, is nearly 8 copies of a smaller one, whose bands it folds together.", "Spin–orbit coupling changes the gap by at most a third, and on average narrows the direct gaps by under a third of the least one, so the bands are taken not to be inverted by it. Its band edges weren't searched for again with spin–orbit coupling, so its gap with that may be too wide."]}, "run_times": {"relaxation_and_ground_state": ["The learned potential PET-OMat, first guess at the structure, which DFT may not use (18 atoms): 9 s on 4 vCPUs (AMD EPYC).", "r²SCAN+U+rVV10 single point, 3 runs (18 atoms, 36 k-points, spin-polarised): from 42 s (light settings) to 44 s on 4 vCPUs (Intel Xeon), summing to 2.2 min.", "r²SCAN+U+rVV10 single point, 13 runs (spin-polarised): from 11 s (18 atoms, 36 k-points, light settings) to 82 s (18 atoms, 490 k-points) on 16 vCPUs (Intel Xeon), summing to 8.4 min.", "r²SCAN+U+rVV10 search for the lowest filling of the orbitals, 2 runs (4 k-points, spin-polarised, light settings): 48 s (18 atoms) and 90 s (36 atoms) on 4 vCPUs (Intel Xeon).", "r²SCAN+U+rVV10 relaxation, 2 runs (spin-polarised): 32 s (36 atoms, 3×3×3 k-mesh, 5 steps) and 64 s (18 atoms, 72 k-points, 11 steps) on 16 vCPUs (Intel Xeon).", "r²SCAN+U+rVV10 single point with band energies, 3 runs (36 atoms, spin-polarised): from 38 s (3×3×3 k-mesh, bands at 10 k-points) to 2.1 min (250 k-points, bands at 24 k-points) on 16 vCPUs (Intel Xeon), summing to 4.2 min.", "r²SCAN+U+rVV10+SOC single point with band energies (36 atoms, 3×3×3 k-mesh, bands at 10 k-points): 2.5 min on 16 vCPUs (Intel Xeon).", "Together these used 4.8 vCPU-hours."]}}